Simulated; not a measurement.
{"formula": "Ti3VMo", "space_group": "P2_1/m", "property": "orbital make-up of the electronic states", "method": {"name": "r²SCAN, with Löwdin's projections of the states", "program": "our DFT code", "known_error": "In our tests on 61 crystals, our DFT code and VASP agreed within 0.05 eV on a centre and 1 point on a share nine times in ten, but another choice of orbitals often changes a share by 10 to 60% of itself, and typically moves a centre by 0.1 eV, or by 0.3 for an early metal's d and 0.7 for a metal's p."}, "notes": ["Our DFT code projects the states on free atoms' orbitals, made orthogonal by Löwdin's method, and our own script averages over energy, so counts and shares are approximate.", "A shell's centre is the mean energy of the middle 80% of its filled states, over all its element's atoms, and its marks are the means around their 10% and 90% points. Its count includes its share of the bonds, so a formally empty shell has one too.", "Energies are from the Fermi level, and states are counted down to −17 eV. A shell may have gaps between its marks, so its centre is a mean and needn't be a level. Weight in a distant band can pull a mark far out, and the centre too.", "Densities of states are of both spins, and are converged to about 5%, except beside narrow peaks and in dips. Those at the Fermi level are averaged over about 0.1 eV, so beside a steep edge they take in its tail.", "The rest of the states lies in shells that aren't named, such as most elements' outer s, or in no orbital, as between the atoms. Most metals' empty p shells aren't projected on, so their neighbours' counts and shares take in part of that weight.", "The remaining notes are on the crystal's structure and ground state.", "r²SCAN can give a metal moments that are too large, or that the real one lacks, and can choose the wrong order."], "structure": {"cell": {"a": 5.297, "b": 4.487, "c": 6.967, "beta": 102.2}, "sites": [["Ti", "2e", 0.1673, 0.25, 0.0329], ["Ti", "2e", 0.323, 0.25, 0.4547], ["Ti", "2e", 0.7556, 0.25, 0.2524], ["V", "2e", 0.5739, 0.25, 0.841], ["Mo", "2e", 0.9416, 0.25, 0.6563]], "relaxed_in": "r²SCAN", "starting_structure": "a calculated one from the Alexandria database"}, "values": {"filled_shells": {"Ti 3d": {"electrons_per_atom": 2.9, "centre_eV": -1.36, "lower_mark_eV": -2.9, "upper_mark_eV": -0.3}, "V 3d": {"electrons_per_atom": 3.9, "centre_eV": -1.44, "lower_mark_eV": -2.7, "upper_mark_eV": -0.4}, "Mo 4d": {"electrons_per_atom": 5.6, "centre_eV": -1.79, "lower_mark_eV": -3.1, "upper_mark_eV": -0.6}}, "states_at_the_fermi_level_per_eV_per_atom": 0.97, "mean_states_per_eV_per_atom_in_ranges_from_the_fermi_level": {"−1.5 to 0 eV": 1.48, "−0.3 to 0 eV": 1.13, "0 to 0.3 eV": 1.02, "0 to 1.5 eV": 0.91}, "shares_at_the_fermi_level_percent": {"Ti 3d": 59, "V 3d": 15, "Mo 4d": 11, "the rest": 15}, "states_at_the_fermi_level_per_eV_per_atom_of_its_element": {"Ti 3d": 0.95, "V 3d": 0.73, "Mo 4d": 0.54}}, "ground_state": {"method": "r²SCAN", "program": "our DFT code", "energy_above_hull_meV_per_atom": 8, "magnetic_order": "antiferromagnetic"}, "notes_on_the_results": {"notes": ["Within 1.5 eV of the Fermi level the density of states, per eV and atom and averaged over about 0.1 eV, is highest (1.93) at −1.30 eV. It stays above half of that from −1.63 to −0.03 eV, which reaches beyond those 1.5 eV. Within 1.5 eV of the Fermi level it is lowest (0.53) at +1.15 eV."]}, "run_times": {"this_property": ["Our DFT code, r²SCAN single point with density of states (20 atoms, 168 k-points, 975-point k-mesh for the density of states, spin-polarised): 2.5 min on 16 vCPUs (AMD EPYC)."]}}